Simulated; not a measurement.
{"material": "amorphous Al₀.₇Nb₀.₃O₁.₈ on Ga₂AsSb", "family": "amorphous insulators on silicon, germanium and other cubic channels", "design": {"channel": "Ga2AsSb", "host": "Al", "guest": "Nb", "share": 0.3, "nitrogen": 0}, "what": "one periodic stack of amorphous Al₀.₇Nb₀.₃O₁.₈ and Ga₂AsSb(001), with two interfaces", "formula": "Al39Ga48Nb17As20O113Sb20", "method": "A stack is periodic, with two abrupt interfaces on Ga₂AsSb(001), and has no native oxide, interlayer, hydrogen or fixed charge. Both of the channel's faces end in Ga. The insulator has just enough extra anions to take the electrons of the faces' cut bonds. The channel is an unstrained, ordered cell of eight atoms, and not a random alloy. The insulator was melted and quenched between the faces by the learned potential PET-MAD, with every mass set to 25 u, under restraints that keep the channel whole, its back bonds free of anions, the anions apart and the film unpolarised. Then r²SCAN relaxed it for up to about eight steps at one k-point, with the channel's inner planes held, and lined up the two sides by the potentials at their atoms. The insulator's edges are medians over 6 cells of the glass alone, which PET-MAD quenched and r²SCAN relaxed. They are from PBE0 with 1/ε∞ of exact exchange, in one snapshot of PET-MAD's zero-point and 300 K vibrations. The channel's edges are HSE06's at r²SCAN's lattice, with the valence edge raised as spin–orbit coupling raises r²SCAN's. The code is our DFT code, but for the channel's lattice and spin–orbit shift and the glass's ε∞, which are VASP's.", "check_against_measurements": {"summary": "This method failed its check, against internal photoemission from one group on 12 channels and photoemission from seven groups on silicon. Between channels, a change in the insulator's conduction edge over the channel's valence edge was 0.68 eV off (root mean square), where 0.5 was allowed and predicting no change gives 0.70. A change of insulator was 0.69 eV off for electrons, against 0.64, and 0.87 for holes, against 0.92. Without silica, both were about twice as far off as predicting no change. Against internal photoemission, the conduction edges of insulators other than silica lay 0.5 eV too low on silicon, on average, and 0.5 eV too high on germanium. Barriers for holes were 0.7 eV too high on average, and Al₂O₃'s and HfO₂'s on silicon 0.9 to 2.3 eV too high. Nine of the alloy channels weren't compared, SiGe among them. The channel's gap, which the barrier for electrons subtracts, is unchecked, as are the density, the permittivity and the bonds.", "properties": {}}, "caveats": ["The potential feels no long-range field, and it sets where the ions near the interface end up, and so the interface's dipole. Melting eight pairs again in r²SCAN moved their mean barriers by up to 0.7 eV, and the standard errors leave that out.", "A stack has a gap if r²SCAN gives it over 0.3 eV at its one k-point. The others are averaged in, and the mean is unsound if they are the majority.", "By our own rule, a cell is partly crystallised if its cations' strongest Bragg peak is over half a perfect crystal's. Glassy ones have 0.15 to 0.4 of it, and some lie between.", "The hybrid's gaps of these glasses can miss those of real films by about 2 eV either way. Silica's is 9.9 eV against a measured 8.9 (Afanas'ev and Stesmans, 2000)."], "this_stack": {"electron_barrier_ev": 1.472, "hole_barrier_ev": 4.116, "r2scan_gap_at_one_k_point_ev": 0.931}, "mean_of_all_stacks": {"electron_barrier_ev": 1.776, "hole_barrier_ev": 3.812, "percent_with_a_gap": 100.0}, "partly_crystallised": false, "strongest_bragg_peak_of_the_cations": 0.165, "mean_atom_of_the_channel_faces": {"bonds_to_insulator_anions": 2.0, "bonds_to_insulator_cations": 0.25, "bonds_along_the_face": 0.0, "share_with_under_four_bonds": 0.0}, "largest_force_left_ev_angstrom": 0.077, "quench_ps": 14.1, "structure_from_learned_potential": {"lattice_angstrom": [[11.814, 0.0, 0.0], [0.0, 11.814, 0.0], [0.0, 0.0, 33.998]], "sites_fractional": [["Ga", 0.0064, 0.9909, 0.4212], ["Ga", 0.2524, 0.2766, 0.4374], ["Ga", 0.9683, 0.4582, 0.44], ["Ga", 0.2791, 0.7949, 0.4318], ["Ga", 0.5033, 0.9823, 0.4352], ["Ga", 0.7535, 0.2785, 0.4297], ["Ga", 0.4723, 0.4722, 0.4254], ["Ga", 0.7679, 0.7892, 0.4341], ["As", 0.1215, 0.3804, 0.3927], ["Sb", 0.3824, 0.1343, 0.396], ["As", 0.1391, 0.8771, 0.3861], ["Sb", 0.3672, 0.6323, 0.3881], ["As", 0.6224, 0.3817, 0.387], ["Sb", 0.8739, 0.1339, 0.3876], ["As", 0.6279, 0.8778, 0.389], ["Sb", 0.8762, 0.6248, 0.3969], ["Ga", 0.0147, 0.2536, 0.3474], ["Ga", 0.2527, 0.0127, 0.3475], ["Ga", 0.0085, 0.7446, 0.3489], ["Ga", 0.2332, 0.5006, 0.3473], ["Ga", 0.5096, 0.2484, 0.3473], ["Ga", 0.742, 0.0039, 0.3465], ["Ga", 0.5129, 0.751, 0.3467], ["Ga", 0.7447, 0.51, 0.3482], ["As", 0.125, 0.125, 0.304], ["Sb", 0.375, 0.375, 0.304], ["As", 0.125, 0.625, 0.304], ["Sb", 0.375, 0.875, 0.304], ["As", 0.625, 0.125, 0.304], ["Sb", 0.875, 0.375, 0.304], ["As", 0.625, 0.625, 0.304], ["Sb", 0.875, 0.875, 0.304], ["Ga", 0.0087, 0.0, 0.2606], ["Ga", 0.2413, 0.25, 0.2606], ["Ga", 0.0087, 0.5, 0.2606], ["Ga", 0.2413, 0.75, 0.2606], ["Ga", 0.5087, 0.0, 0.2606], ["Ga", 0.7413, 0.25, 0.2606], ["Ga", 0.5087, 0.5, 0.2606], ["Ga", 0.7413, 0.75, 0.2606], ["As", 0.125, 0.375, 0.2172], ["Sb", 0.375, 0.125, 0.2172], ["As", 0.125, 0.875, 0.2172], ["Sb", 0.375, 0.625, 0.2172], ["As", 0.625, 0.375, 0.2172], ["Sb", 0.875, 0.125, 0.2172], ["As", 0.625, 0.875, 0.2172], ["Sb", 0.875, 0.625, 0.2172], ["Ga", 0.0087, 0.25, 0.1737], ["Ga", 0.2413, 0.0, 0.1737], ["Ga", 0.0087, 0.75, 0.1737], ["Ga", 0.2413, 0.5, 0.1737], ["Ga", 0.5087, 0.25, 0.1737], ["Ga", 0.7413, 0.0, 0.1737], ["Ga", 0.5087, 0.75, 0.1737], ["Ga", 0.7413, 0.5, 0.1737], ["As", 0.125, 0.125, 0.1303], ["Sb", 0.375, 0.375, 0.1303], ["As", 0.125, 0.625, 0.1303], ["Sb", 0.375, 0.875, 0.1303], ["As", 0.625, 0.125, 0.1303], ["Sb", 0.875, 0.375, 0.1303], ["As", 0.625, 0.625, 0.1303], ["Sb", 0.875, 0.875, 0.1303], ["Ga", 0.0011, 0.0051, 0.0838], ["Ga", 0.2466, 0.2453, 0.0875], ["Ga", 0.0083, 0.4972, 0.0871], ["Ga", 0.2461, 0.7458, 0.0862], ["Ga", 0.5103, 0.0, 0.089], ["Ga", 0.7428, 0.2498, 0.0807], ["Ga", 0.51, 0.4976, 0.0851], ["Ga", 0.7394, 0.7505, 0.0888], ["As", 0.1221, 0.3606, 0.0466], ["Sb", 0.3904, 0.1276, 0.0438], ["As", 0.1318, 0.8777, 0.0437], ["Sb", 0.3674, 0.611, 0.0416], ["As", 0.6218, 0.3837, 0.0366], ["Sb", 0.8616, 0.1098, 0.0321], ["As", 0.6104, 0.8635, 0.0486], ["Sb", 0.8686, 0.6245, 0.0466], ["Ga", 0.036, 0.2218, 0.9995], ["Ga", 0.2493, 0.0053, 0.0024], ["Ga", 0.023, 0.7326, 0.0093], ["Ga", 0.2177, 0.4908, 0.0012], ["Ga", 0.4989, 0.2599, 0.9914], ["Ga", 0.7104, 0.9501, 0.9947], ["Ga", 0.5138, 0.728, 0.002], ["Ga", 0.721, 0.5405, 0.9959], ["O", 0.2164, 0.2375, 0.9064], ["Nb", 0.3287, 0.8599, 0.5147], ["Al", 0.1919, 0.1188, 0.6423], ["O", 0.3285, 0.0185, 0.9515], ["Al", 0.2751, 0.3724, 0.6994], ["Al", 0.1199, 0.1109, 0.5072], ["O", 0.3989, 0.6438, 0.8662], ["O", 0.169, 0.2073, 0.4727], ["O", 0.3701, 0.4116, 0.8807], ["Nb", 0.5584, 0.0725, 0.5773], ["O", 0.13, 0.4643, 0.5804], ["O", 0.0873, 0.7832, 0.8612], ["O", 0.7763, 0.5687, 0.6282], ["O", 0.6057, 0.3028, 0.8703], ["Nb", 0.2508, 0.7489, 0.8695], ["Al", 0.6936, 0.4222, 0.8803], ["O", 0.4297, 0.0236, 0.5489], ["O", 0.7585, 0.3582, 0.6312], ["O", 0.1926, 0.177, 0.5517], ["O", 0.6102, 0.6574, 0.8254], ["Nb", 0.4349, 0.3843, 0.7681], ["O", 0.8346, 0.5106, 0.9588], ["Nb", 0.895, 0.4295, 0.6115], ["Nb", 0.2545, 0.875, 0.7698], ["O", 0.4361, 0.8173, 0.9653], ["O", 0.6605, 0.5945, 0.5309], ["O", 0.9593, 0.3017, 0.5915], ["O", 0.9854, 0.1492, 0.9014], ["O", 0.6035, 0.8897, 0.6997], ["Al", 0.8871, 0.0576, 0.8856], ["O", 0.0546, 0.6902, 0.6858], ["Al", 0.2885, 0.069, 0.5634], ["O", 0.5923, 0.6492, 0.6696], ["Al", 0.4281, 0.5179, 0.5917], ["O", 0.364, 0.528, 0.7954], ["Al", 0.0477, 0.4861, 0.7728], ["O", 0.5966, 0.9789, 0.9563], ["Nb", 0.1949, 0.2469, 0.7901], ["O", 0.3684, 0.9589, 0.7477], ["O", 0.4767, 0.5631, 0.4715], ["Nb", 0.9357, 0.8225, 0.8579], ["O", 0.2408, 0.7644, 0.4857], ["O", 0.3063, 0.8164, 0.566], ["O", 0.9944, 0.324, 0.9606], ["O", 0.1391, 0.8815, 0.7285], ["Nb", 0.3391, 0.1244, 0.7221], ["O", 0.4573, 0.8326, 0.638], ["Al", 0.9723, 0.7892, 0.5698], ["O", 0.383, 0.4507, 0.7225], ["Al", 0.3357, 0.5116, 0.8476], ["O", 0.7451, 0.0977, 0.8877], ["O", 0.2322, 0.9907, 0.52], ["O", 0.7977, 0.8384, 0.9773], ["O", 0.1609, 0.1332, 0.9811], ["O", 0.227, 0.4627, 0.9488], ["O", 0.8701, 0.7422, 0.8174], ["O", 0.7882, 0.5023, 0.8539], ["Al", 0.069, 0.5394, 0.6916], ["O", 0.898, 0.8806, 0.442], ["O", 0.1106, 0.1622, 0.8317], ["Al", 0.7207, 0.8823, 0.6046], ["O", 0.2514, 0.1056, 0.7713], ["O", 0.222, 0.2795, 0.7342], ["O", 0.0773, 0.3515, 0.7883], ["O", 0.3872, 0.6486, 0.6118], ["Al", 0.886, 0.0354, 0.5522], ["O", 0.4945, 0.7765, 0.5157], ["O", 0.4932, 0.0738, 0.8948], ["O", 0.2764, 0.7417, 0.8049], ["O", 0.362, 0.3857, 0.4572], ["O", 0.8803, 0.5251, 0.5656], ["Al", 0.0462, 0.0395, 0.8072], ["Al", 0.9171, 0.9361, 0.4889], ["O", 0.5396, 0.368, 0.6609], ["O", 0.3343, 0.2543, 0.6731], ["O", 0.9845, 0.4865, 0.6506], ["Al", 0.4344, 0.2901, 0.637], ["O", 0.7857, 0.5606, 0.7765], ["O", 0.1985, 0.5639, 0.8508], ["O", 0.9889, 0.8249, 0.6197], ["O", 0.7239, 0.7939, 0.4849], ["Al", 0.0671, 0.5059, 0.8612], ["Al", 0.275, 0.6243, 0.7689], ["O", 0.9692, 0.9382, 0.6823], ["O", 0.2224, 0.8103, 0.6496], ["O", 0.19, 0.4597, 0.6698], ["O", 0.6608, 0.1959, 0.4592], ["Al", 0.2711, 0.1567, 0.9456], ["O", 0.4912, 0.1921, 0.6046], ["Nb", 0.6778, 0.755, 0.6986], ["Al", 0.9285, 0.7827, 0.6702], ["Al", 0.6208, 0.865, 0.5112], ["Nb", 0.9192, 0.4161, 0.9267], ["O", 0.5861, 0.9886, 0.4824], ["O", 0.7817, 0.8222, 0.6518], ["O", 0.0075, 0.5028, 0.4905], ["O", 0.281, 0.7294, 0.7314], ["O", 0.1832, 0.082, 0.6928], ["O", 0.0377, 0.0171, 0.4741], ["O", 0.1532, 0.934, 0.8059], ["Al", 0.086, 0.2283, 0.8799], ["O", 0.8407, 0.9945, 0.5996], ["O", 0.8271, 0.7556, 0.5694], ["O", 0.0068, 0.7533, 0.9548], ["Al", 0.1995, 0.3997, 0.6201], ["O", 0.2884, 0.0482, 0.6131], ["Al", 0.0677, 0.1973, 0.5836], ["O", 0.6133, 0.9916, 0.6253], ["O", 0.4337, 0.0567, 0.6846], ["O", 0.7277, 0.4875, 0.7032], ["Al", 0.6806, 0.1021, 0.4958], ["Nb", 0.6594, 0.4661, 0.6548], ["O", 0.6053, 0.5353, 0.8986], ["O", 0.1607, 0.2581, 0.6229], ["O", 0.9957, 0.1294, 0.5426], ["O", 0.0167, 0.5549, 0.908], ["Al", 0.8517, 0.5922, 0.8219], ["O", 0.2167, 0.6976, 0.9186], ["Nb", 0.4717, 0.9262, 0.9283], ["Nb", 0.0914, 0.544, 0.5335], ["O", 0.9586, 0.9041, 0.5373], ["Al", 0.3616, 0.4873, 0.4959], ["O", 0.8123, 0.0346, 0.5059], ["Al", 0.5258, 0.6968, 0.6262], ["Nb", 0.5553, 0.6662, 0.8758], ["Al", 0.6385, 0.585, 0.7812], ["O", 0.8407, 0.7034, 0.7077], ["O", 0.8575, 0.3639, 0.4527], ["O", 0.1624, 0.5464, 0.7475], ["O", 0.4446, 0.2327, 0.7461], ["O", 0.4326, 0.5278, 0.5404], ["O", 0.0558, 0.0786, 0.6198], ["Al", 0.833, 0.563, 0.728], ["O", 0.228, 0.533, 0.5076], ["O", 0.655, 0.9292, 0.5567], ["O", 0.3708, 0.2697, 0.9563], ["Al", 0.3014, 0.3646, 0.9213], ["O", 0.6485, 0.1534, 0.5436], ["O", 0.7932, 0.3421, 0.9087], ["O", 0.6372, 0.7471, 0.5972], ["Al", 0.0988, 0.6366, 0.941], ["O", 0.3531, 0.4011, 0.611], ["O", 0.9655, 0.4993, 0.7291], ["O", 0.325, 0.3202, 0.8077], ["O", 0.0629, 0.6913, 0.5484], ["O", 0.114, 0.6082, 0.9919], ["Al", 0.3253, 0.7899, 0.6168], ["O", 0.5727, 0.4509, 0.7779], ["O", 0.3834, 0.8966, 0.4552], ["O", 0.3378, 0.8668, 0.8833], ["Al", 0.0639, 0.0084, 0.7166], ["Al", 0.1804, 0.7709, 0.6947], ["O", 0.6293, 0.6905, 0.7453], ["O", 0.9027, 0.925, 0.907], ["Al", 0.9619, 0.971, 0.6312], ["O", 0.5618, 0.8129, 0.8969], ["O", 0.5716, 0.5364, 0.6063], ["O", 0.0355, 0.3678, 0.8761], ["O", 0.6151, 0.637, 0.9778], ["Al", 0.8771, 0.8079, 0.9376], ["O", 0.6056, 0.221, 0.9544], ["Nb", 0.6142, 0.1736, 0.902], ["O", 0.0167, 0.0719, 0.7588], ["O", 0.9947, 0.5466, 0.8168], ["Al", 0.5155, 0.9503, 0.6635], ["Al", 0.5268, 0.628, 0.5146], ["O", 0.8559, 0.7295, 0.8933], ["Nb", 0.7423, 0.6254, 0.5763], ["O", 0.9351, 0.9881, 0.8385]]}, "structure_after_r2scan": {"lattice_angstrom": [[11.814, 0.0, 0.0], [0.0, 11.814, 0.0], [0.0, 0.0, 33.998]], "sites_fractional": [["Ga", 0.0033, 0.9857, 0.4219], ["Ga", 0.2504, 0.2746, 0.4384], ["Ga", 0.964, 0.4548, 0.4406], ["Ga", 0.2763, 0.792, 0.432], ["Ga", 0.5011, 0.9801, 0.4361], ["Ga", 0.7513, 0.2767, 0.431], ["Ga", 0.4704, 0.4697, 0.4256], ["Ga", 0.7645, 0.7859, 0.4354], ["As", 0.1186, 0.3781, 0.3938], ["Sb", 0.3811, 0.1329, 0.3973], ["As", 0.1376, 0.8758, 0.3863], ["Sb", 0.366, 0.63, 0.3885], ["As", 0.6216, 0.3798, 0.3876], ["Sb", 0.8729, 0.132, 0.3892], ["As", 0.6269, 0.8772, 0.3898], ["Sb", 0.8744, 0.6233, 0.3981], ["Ga", 0.0125, 0.2512, 0.3475], ["Ga", 0.2524, 0.0125, 0.3476], ["Ga", 0.0062, 0.742, 0.3489], ["Ga", 0.2308, 0.4989, 0.3476], ["Ga", 0.5082, 0.2466, 0.3475], ["Ga", 0.7418, 0.0038, 0.3468], ["Ga", 0.512, 0.75, 0.3469], ["Ga", 0.7441, 0.5091, 0.3483], ["As", 0.125, 0.125, 0.304], ["Sb", 0.375, 0.375, 0.304], ["As", 0.125, 0.625, 0.304], ["Sb", 0.375, 0.875, 0.304], ["As", 0.625, 0.125, 0.304], ["Sb", 0.875, 0.375, 0.304], ["As", 0.625, 0.625, 0.304], ["Sb", 0.875, 0.875, 0.304], ["Ga", 0.0087, 0.0, 0.2606], ["Ga", 0.2413, 0.25, 0.2606], ["Ga", 0.0087, 0.5, 0.2606], ["Ga", 0.2413, 0.75, 0.2606], ["Ga", 0.5087, 0.0, 0.2606], ["Ga", 0.7413, 0.25, 0.2606], ["Ga", 0.5087, 0.5, 0.2606], ["Ga", 0.7413, 0.75, 0.2606], ["As", 0.125, 0.375, 0.2172], ["Sb", 0.375, 0.125, 0.2172], ["As", 0.125, 0.875, 0.2172], ["Sb", 0.375, 0.625, 0.2172], ["As", 0.625, 0.375, 0.2172], ["Sb", 0.875, 0.125, 0.2172], ["As", 0.625, 0.875, 0.2172], ["Sb", 0.875, 0.625, 0.2172], ["Ga", 0.0087, 0.25, 0.1737], ["Ga", 0.2413, 0.0, 0.1737], ["Ga", 0.0087, 0.75, 0.1737], ["Ga", 0.2413, 0.5, 0.1737], ["Ga", 0.5087, 0.25, 0.1737], ["Ga", 0.7413, 0.0, 0.1737], ["Ga", 0.5087, 0.75, 0.1737], ["Ga", 0.7413, 0.5, 0.1737], ["As", 0.125, 0.125, 0.1303], ["Sb", 0.375, 0.375, 0.1303], ["As", 0.125, 0.625, 0.1303], ["Sb", 0.375, 0.875, 0.1303], ["As", 0.625, 0.125, 0.1303], ["Sb", 0.875, 0.375, 0.1303], ["As", 0.625, 0.625, 0.1303], ["Sb", 0.875, 0.875, 0.1303], ["Ga", 0.0015, 0.0049, 0.0838], ["Ga", 0.2489, 0.2423, 0.0881], ["Ga", 0.0088, 0.4963, 0.0872], ["Ga", 0.2462, 0.7454, 0.0865], ["Ga", 0.5129, 0.9982, 0.0891], ["Ga", 0.744, 0.2483, 0.0807], ["Ga", 0.5119, 0.4971, 0.0857], ["Ga", 0.7425, 0.7474, 0.0892], ["As", 0.1228, 0.3565, 0.0474], ["Sb", 0.3929, 0.1264, 0.044], ["As", 0.133, 0.8779, 0.0438], ["Sb", 0.3711, 0.6117, 0.0424], ["As", 0.6241, 0.3844, 0.0369], ["Sb", 0.8635, 0.1092, 0.0313], ["As", 0.6154, 0.8621, 0.0491], ["Sb", 0.8713, 0.6238, 0.0459], ["Ga", 0.0364, 0.2226, 0.9993], ["Ga", 0.2519, 0.005, 0.0029], ["Ga", 0.028, 0.731, 0.0096], ["Ga", 0.2222, 0.4875, 0.0047], ["Ga", 0.4982, 0.2626, 0.993], ["Ga", 0.7211, 0.9449, 0.9955], ["Ga", 0.5165, 0.7304, 0.0035], ["Ga", 0.7218, 0.5422, 0.9964], ["O", 0.2169, 0.2412, 0.9083], ["Nb", 0.3238, 0.8564, 0.5143], ["Al", 0.1886, 0.1131, 0.6432], ["O", 0.3338, 0.0231, 0.9522], ["Al", 0.2714, 0.3721, 0.7008], ["Al", 0.1184, 0.1097, 0.5082], ["O", 0.4044, 0.6402, 0.8683], ["O", 0.1682, 0.2107, 0.4756], ["O", 0.373, 0.4118, 0.8836], ["Nb", 0.5586, 0.0704, 0.5792], ["O", 0.1261, 0.4571, 0.5806], ["O", 0.0935, 0.7806, 0.8622], ["O", 0.7716, 0.567, 0.6307], ["O", 0.6107, 0.2967, 0.8699], ["Nb", 0.255, 0.7455, 0.872], ["Al", 0.6975, 0.4144, 0.8824], ["O", 0.4293, 0.0272, 0.551], ["O", 0.7505, 0.3558, 0.6333], ["O", 0.1894, 0.1727, 0.554], ["O", 0.6189, 0.6479, 0.8291], ["Nb", 0.4347, 0.3835, 0.7692], ["O", 0.8314, 0.509, 0.9579], ["Nb", 0.8856, 0.4219, 0.6116], ["Nb", 0.2559, 0.8693, 0.7707], ["O", 0.4357, 0.8239, 0.9685], ["O", 0.6549, 0.5906, 0.5329], ["O", 0.9539, 0.2941, 0.5935], ["O", 0.9921, 0.1424, 0.9037], ["O", 0.5999, 0.8845, 0.7014], ["Al", 0.8935, 0.0508, 0.8878], ["O", 0.0523, 0.6845, 0.6868], ["Al", 0.2864, 0.0643, 0.5645], ["O", 0.5868, 0.6456, 0.6721], ["Al", 0.4243, 0.5161, 0.5921], ["O", 0.3741, 0.5297, 0.7977], ["Al", 0.0485, 0.4832, 0.7742], ["O", 0.6042, 0.9756, 0.9573], ["Nb", 0.1902, 0.2481, 0.7904], ["O", 0.3662, 0.9585, 0.7491], ["O", 0.4749, 0.5622, 0.4719], ["Nb", 0.9411, 0.8186, 0.8587], ["O", 0.2329, 0.7631, 0.4863], ["O", 0.3035, 0.8181, 0.5668], ["O", 0.9958, 0.3278, 0.9607], ["O", 0.1389, 0.8757, 0.7295], ["Nb", 0.3368, 0.1238, 0.723], ["O", 0.4515, 0.8285, 0.6405], ["Al", 0.9649, 0.7837, 0.5713], ["O", 0.3802, 0.4492, 0.7242], ["Al", 0.3401, 0.5089, 0.8492], ["O", 0.7518, 0.0911, 0.8907], ["O", 0.2311, 0.9904, 0.5206], ["O", 0.8087, 0.8327, 0.9782], ["O", 0.163, 0.1337, 0.9824], ["O", 0.2207, 0.4731, 0.9497], ["O", 0.8736, 0.7368, 0.8188], ["O", 0.8033, 0.4955, 0.8605], ["Al", 0.06, 0.5336, 0.6893], ["O", 0.8954, 0.8761, 0.4444], ["O", 0.1127, 0.1589, 0.8329], ["Al", 0.7179, 0.8759, 0.6053], ["O", 0.2518, 0.1081, 0.7723], ["O", 0.2159, 0.2794, 0.7347], ["O", 0.0667, 0.3442, 0.7879], ["O", 0.3817, 0.6459, 0.6129], ["Al", 0.8818, 0.0309, 0.5536], ["O", 0.4896, 0.774, 0.5176], ["O", 0.501, 0.0712, 0.8959], ["O", 0.2823, 0.7398, 0.8064], ["O", 0.3611, 0.3835, 0.4581], ["O", 0.8665, 0.5186, 0.5671], ["Al", 0.0492, 0.0366, 0.8086], ["Al", 0.9184, 0.9352, 0.4902], ["O", 0.5339, 0.3715, 0.6631], ["O", 0.3331, 0.2538, 0.6751], ["O", 0.9761, 0.4797, 0.6505], ["Al", 0.4328, 0.289, 0.6387], ["O", 0.7874, 0.5529, 0.7803], ["O", 0.2024, 0.5597, 0.8522], ["O", 0.984, 0.819, 0.6213], ["O", 0.7117, 0.7845, 0.4854], ["Al", 0.0702, 0.5021, 0.8626], ["Al", 0.2792, 0.6211, 0.7717], ["O", 0.9668, 0.9332, 0.684], ["O", 0.2193, 0.8047, 0.6512], ["O", 0.1846, 0.4563, 0.6703], ["O", 0.6586, 0.1964, 0.4616], ["Al", 0.2731, 0.1604, 0.9474], ["O", 0.4943, 0.1897, 0.6079], ["Nb", 0.6762, 0.7514, 0.7002], ["Al", 0.9253, 0.778, 0.6718], ["Al", 0.6154, 0.8626, 0.5121], ["Nb", 0.9162, 0.415, 0.9263], ["O", 0.5827, 0.9873, 0.4841], ["O", 0.7778, 0.8165, 0.6543], ["O", 0.007, 0.4943, 0.4923], ["O", 0.2804, 0.7239, 0.733], ["O", 0.1816, 0.0784, 0.6939], ["O", 0.0374, 0.0157, 0.4751], ["O", 0.1564, 0.9315, 0.8063], ["Al", 0.0879, 0.2255, 0.8813], ["O", 0.8378, 0.9889, 0.6013], ["O", 0.8184, 0.7545, 0.5731], ["O", 0.0179, 0.7404, 0.9552], ["Al", 0.1963, 0.3942, 0.6203], ["O", 0.2856, 0.0422, 0.6144], ["Al", 0.0642, 0.1921, 0.585], ["O", 0.6107, 0.9852, 0.6268], ["O", 0.4329, 0.0544, 0.6864], ["O", 0.7268, 0.4864, 0.7058], ["Al", 0.6791, 0.0995, 0.4971], ["Nb", 0.6558, 0.4677, 0.6577], ["O", 0.6085, 0.5262, 0.9009], ["O", 0.1571, 0.2532, 0.6249], ["O", 0.9928, 0.1238, 0.5443], ["O", 0.0232, 0.5484, 0.9095], ["Al", 0.8546, 0.5874, 0.8255], ["O", 0.2242, 0.6931, 0.9208], ["Nb", 0.477, 0.9262, 0.9303], ["Nb", 0.092, 0.5397, 0.5337], ["O", 0.954, 0.899, 0.539], ["Al", 0.3611, 0.4859, 0.496], ["O", 0.8102, 0.0302, 0.5072], ["Al", 0.5193, 0.6932, 0.6285], ["Nb", 0.56, 0.6594, 0.8792], ["Al", 0.6402, 0.5808, 0.7836], ["O", 0.8399, 0.7003, 0.7103], ["O", 0.8517, 0.3646, 0.455], ["O", 0.1688, 0.5395, 0.753], ["O", 0.4407, 0.2313, 0.748], ["O", 0.4304, 0.5254, 0.5411], ["O", 0.0525, 0.0733, 0.6215], ["Al", 0.8325, 0.5608, 0.7312], ["O", 0.2287, 0.5357, 0.5082], ["O", 0.6509, 0.9254, 0.558], ["O", 0.366, 0.2784, 0.9595], ["Al", 0.2981, 0.3696, 0.9234], ["O", 0.6507, 0.1497, 0.5457], ["O", 0.791, 0.3302, 0.9116], ["O", 0.6308, 0.7449, 0.6001], ["Al", 0.1154, 0.6153, 0.9441], ["O", 0.3503, 0.3982, 0.6121], ["O", 0.9673, 0.4997, 0.7302], ["O", 0.3179, 0.3263, 0.8082], ["O", 0.0536, 0.6833, 0.5506], ["O", 0.1191, 0.6041, 0.9965], ["Al", 0.3209, 0.7891, 0.6173], ["O", 0.5743, 0.4462, 0.7789], ["O", 0.3816, 0.8924, 0.457], ["O", 0.3419, 0.8637, 0.8851], ["Al", 0.064, 0.0026, 0.7177], ["Al", 0.179, 0.7638, 0.6962], ["O", 0.6327, 0.6862, 0.7477], ["O", 0.9126, 0.9175, 0.9084], ["Al", 0.9589, 0.9652, 0.6326], ["O", 0.5643, 0.8053, 0.9003], ["O", 0.5678, 0.5368, 0.6079], ["O", 0.0367, 0.3629, 0.8754], ["O", 0.6151, 0.6385, 0.9782], ["Al", 0.8899, 0.7986, 0.9389], ["O", 0.6014, 0.222, 0.9548], ["Nb", 0.6212, 0.171, 0.9034], ["O", 0.0184, 0.067, 0.7601], ["O", 0.9972, 0.5427, 0.8185], ["Al", 0.5127, 0.9463, 0.665], ["Al", 0.5241, 0.6269, 0.5146], ["O", 0.8646, 0.7236, 0.8941], ["Nb", 0.7326, 0.6219, 0.5785], ["O", 0.9396, 0.9851, 0.8401]]}, "definitions": "The barrier for holes is the channel's valence edge less the insulator's, and that for electrons is the insulator's conduction edge less the channel's. By our own rule, the glass's valence edge passes over one filled level for every 20 anions, which in oxides usually puts it 0.2 to 0.7 eV under the highest, and with nitrogen can put it further. Its conduction edge passes over up to as many empty levels that are spread over fewer than ten atoms.", "run_times": ["r²SCAN and HSE06 on the channel's crystal in our DFT code (8 atoms): 91 s on 16 vCPUs (AMD EPYC).", "melt, quench and vibrations of the glass with PET-MAD, 6 runs (112 atoms): 2,189 to 4,916 s each on 4 vCPUs (AMD EPYC).", "r²SCAN relaxation of the glass in our DFT code, 6 runs (112 atoms): 214 to 673 s each on 16 vCPUs (AMD EPYC, Intel Xeon).", "levels of the glass in our DFT code, once with HSE06 and twice with dielectric-dependent PBE0, 6 runs (112 atoms): 176 to 560 s each on 16 vCPUs (AMD EPYC, Intel Xeon).", "melt and quench of the insulator on the channel with PET-MAD, 10 runs (257 atoms): 615 to 1,809 s each on 16 vCPUs (AMD EPYC, Intel Xeon).", "r²SCAN relaxation of the stack in our DFT code, 10 runs (257 atoms): 225 to 417 s each on 16 vCPUs (AMD EPYC, Intel Xeon)."]}